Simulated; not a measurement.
{"formula": "Bi2InS4", "space_group": "Pbam", "property": "phonon spectrum", "method": {"name": "harmonic phonons by finite displacements in r²SCAN+rVV10", "program": "Our DFT code for the forces and phonopy 4.13 for the interpolation, with our own scripts for the force constants and sums", "known_error": "In our tests of r²SCAN, 11 of 136 crystals with a measured structure had an imaginary mode, and in 7 crystals whose lowest mode was at 20i to 73i cm⁻¹, VASP's lay within 9 cm⁻¹ of it."}, "notes": ["The force constants are from frozen waves at 8 distinct wavevectors, on a superlattice that is at least 7 Å across.", "The electrons are smeared by 0.15 eV, which weakens any anomaly that comes from the Fermi surface.", "The zone's boundary is listed only where a wave doubles the cell.", "In a metal an imaginary mode can depend on the functional: in our test on a compound without moments, one of about 70i cm⁻¹ in r²SCAN was a real 75 in PBEsol.", "The k-points can move a metal's low modes far: in our tests a denser mesh raised one by half in one metal, and made a large imaginary one real in another.", "The dispersion's lines are in the reciprocal axes of the conventional cell, and run from Γ up to the wave that doubles the primitive cell. A point with * is interpolated, which is least sure for the lowest branches, and can make a real mode imaginary. On a superlattice under 10 Å across, a low mode with * can be off by half or more, as one was in our test of HfVGe.", "A negative frequency is an imaginary one.", "Wavevectors q are in the reciprocal axes of the conventional cell.", "The vibrations are calculated without spin–orbit coupling, which can shift them with such heavy atoms."], "caution": "Some of these results are doubtful; see the notes after them.", "structure": {"cell": {"a": 7.25, "b": 12.312, "c": 3.777}, "sites": [["Bi", "4g", 0.1039, 0.3434, 0], ["In", "2b", 0, 0, 0.5], ["S", "4g", 0.243, 0.0435, 0], ["S", "4h", 0.1236, 0.7971, 0.5]], "relaxed_in": "r²SCAN+rVV10", "starting_structure": "a calculated one from the Alexandria database"}, "values": {"has_imaginary_modes": true, "most_imaginary_frequency_cm-1": -90, "most_imaginary_at": "Γ", "highest_frequency_cm-1": 278, "optical_frequencies_at_gamma_cm-1": [-90, 29, 29, 42, 44, 45, 46, 50, 53, 56, 58, 66, 66, 101, 112, 117, 121, 136, 142, 150, 155, 162, 164, 165, 170, 179, 183, 195, 200, 205, 210, 212, 220, 239, 248, 252, 255, 257, 265], "frequencies_at_zone_boundary_cm-1": {"q = (0, 1/2, 1/2)": [-77, -77, -16, -16, -14, -14, 43, 43, 46, 46, 63, 63, 68, 68, 97, 97, 122, 122, 146, 146, 165, 165, 167, 167, 175, 175, 194, 194, 197, 197, 219, 219, 222, 222, 234, 234, 255, 255, 258, 258, 267, 267], "q = (0, 0, 1/2)": [-76, -72, -14, 11, 19, 26, 26, 32, 49, 55, 59, 62, 65, 70, 91, 104, 121, 130, 141, 147, 162, 167, 168, 168, 181, 184, 187, 188, 205, 211, 215, 217, 228, 232, 235, 236, 238, 249, 259, 261, 262, 274], "q = (1/2, 0, 1/2)": [-67, -67, -52, -52, -30, -30, 41, 41, 52, 52, 56, 56, 60, 60, 93, 93, 127, 127, 139, 139, 163, 163, 166, 166, 174, 174, 194, 194, 195, 195, 213, 213, 223, 223, 241, 241, 247, 247, 249, 249, 272, 272], "q = (1/2, 1/2, 1/2)": [-63, -63, -58, -58, -20, -20, 37, 37, 52, 52, 57, 57, 61, 61, 94, 94, 111, 111, 152, 152, 159, 159, 160, 160, 170, 170, 193, 193, 213, 213, 215, 215, 221, 221, 241, 241, 241, 241, 248, 248, 272, 272], "q = (0, 1/2, 0)": [-61, -61, 21, 21, 28, 28, 34, 34, 44, 44, 52, 52, 61, 61, 73, 73, 117, 117, 117, 117, 138, 138, 148, 148, 155, 155, 164, 164, 177, 177, 202, 202, 208, 208, 225, 225, 237, 237, 255, 255, 258, 258], "q = (1/2, 0, 0)": [-34, -34, 13, 13, 32, 32, 38, 38, 48, 48, 54, 54, 74, 74, 90, 90, 109, 109, 122, 122, 149, 149, 154, 154, 166, 166, 167, 167, 178, 178, 188, 188, 205, 205, 206, 206, 246, 246, 250, 250, 261, 261], "q = (1/2, 1/2, 0)": [-24, -24, -18, -18, 32, 32, 38, 38, 44, 44, 54, 54, 83, 83, 88, 88, 116, 116, 130, 130, 138, 138, 150, 150, 153, 153, 166, 166, 171, 171, 198, 198, 205, 205, 218, 218, 241, 241, 252, 252, 261, 261]}, "dispersion_cm-1": {"(ζ, 0, 0)": {"ζ = 0": [-90, 0, 0, 0, 29, 29, 42, 44, 45, 46, 50, 53, 56, 58, 66, 66, 101, 112, 117, 121, 136, 142, 150, 155, 162, 164, 165, 170, 179, 183, 195, 200, 205, 210, 212, 220, 239, 248, 252, 255, 257, 265], "ζ = 1/4*": [-69, -9, 20, 20, 24, 31, 39, 40, 42, 44, 52, 53, 54, 60, 78, 84, 105, 123, 127, 127, 131, 139, 148, 158, 160, 168, 169, 169, 180, 184, 188, 199, 203, 205, 207, 215, 240, 247, 253, 254, 258, 264], "ζ = 1/2": [-34, -34, 13, 13, 32, 32, 38, 38, 48, 48, 54, 54, 74, 74, 90, 90, 109, 109, 122, 122, 149, 149, 154, 154, 166, 166, 167, 167, 178, 178, 188, 188, 205, 205, 206, 206, 246, 246, 250, 250, 261, 261]}, "(0, ζ, 0)": {"ζ = 0": [-90, 0, 0, 0, 29, 29, 42, 44, 45, 46, 50, 53, 56, 58, 66, 66, 101, 112, 117, 121, 136, 142, 150, 155, 162, 164, 165, 170, 179, 183, 195, 200, 205, 210, 212, 220, 239, 248, 252, 255, 257, 265], "ζ = 1/4*": [-83, -26, 11, 18, 18, 27, 38, 42, 46, 46, 51, 53, 55, 61, 66, 76, 101, 114, 117, 127, 135, 139, 147, 153, 160, 162, 164, 169, 172, 181, 194, 206, 209, 209, 210, 227, 237, 242, 254, 256, 257, 263], "ζ = 1/2": [-61, -61, 21, 21, 28, 28, 34, 34, 44, 44, 52, 52, 61, 61, 73, 73, 117, 117, 117, 117, 138, 138, 148, 148, 155, 155, 164, 164, 177, 177, 202, 202, 208, 208, 225, 225, 237, 237, 255, 255, 258, 258]}, "(0, 0, ζ)": {"ζ = 0": [-90, 0, 0, 0, 29, 29, 42, 44, 45, 46, 50, 53, 56, 58, 66, 66, 101, 112, 117, 121, 136, 142, 150, 155, 162, 164, 165, 170, 179, 183, 195, 200, 205, 210, 212, 220, 239, 248, 252, 255, 257, 265], "ζ = 1/4*": [-56, -46, -32, -18, 25, 30, 38, 38, 42, 46, 50, 52, 69, 71, 103, 108, 113, 123, 125, 127, 152, 156, 160, 160, 167, 174, 175, 187, 200, 203, 204, 205, 215, 218, 222, 225, 242, 242, 255, 257, 257, 258], "ζ = 1/2": [-76, -72, -14, 11, 19, 26, 26, 32, 49, 55, 59, 62, 65, 70, 91, 104, 121, 130, 141, 147, 162, 167, 168, 168, 181, 184, 187, 188, 205, 211, 215, 217, 228, 232, 235, 236, 238, 249, 259, 261, 262, 274]}}, "density_of_states": {"bin_width_cm-1": 20, "percent_of_modes": [3, 6, 10, 6, 2, 5, 5, 7, 12, 6, 9, 7, 8, 4], "percent_imaginary": 9.1}, "mean_frequency_cm-1": null, "zero_point_energy_meV_per_atom": null, "vibrational_entropy_J_per_K_mol_atoms": null, "isochoric_heat_capacity_J_per_K_mol_atoms": null}, "ground_state": {"method": "r²SCAN+rVV10", "program": "our DFT code", "energy_above_hull_meV_per_atom": 115, "magnetic_order": "none"}, "notes_on_the_results": {"notes": ["The imaginary modes weren't calculated again with more k-points, although too few can make one where the bands are steep.", "There are imaginary modes at 8 of the 8 wavevectors that were calculated. The lowest calculated mode is 90i cm⁻¹ at Γ. It has 45% of its kinetic energy on S, 31% on Bi and 24% on In, and moves the atoms mostly along b. S moves furthest. So the crystal, as calculated, would distort at 0 K, unless zero-point motion prevents it. Heat can make such a structure stable, which harmonic phonons can't show.", "The sums over the modes don't count as values, since they need every mode to be real. With every imaginary mode, which is 9.1% of all, taken as a real one of the same size, the sums over the zone give a mean frequency of 138 cm⁻¹, a zero-point energy of 25.7 meV per atom, and at 298 K an entropy of 42.1 and a heat capacity of 23.8 J/(K·mol of atoms)."]}, "run_times": {"this_property": ["Our DFT code, r²SCAN+rVV10 single point (14 atoms, 128 k-points): 34 s on 4 vCPUs (AMD EPYC).", "Our DFT code, r²SCAN+rVV10 single point, 62 runs: from 16 s (14 atoms, 128 k-points) to 57 s (28 atoms, 64 k-points) on 16 vCPUs (AMD EPYC), summing to 38 min.", "phonopy, phonon spectrum and thermal properties from given force constants (14 atoms): 2 s on 4 vCPUs (AMD EPYC).", "phonopy, phonon density of states from given force constants (14 atoms): 2 s on 4 vCPUs (AMD EPYC).", "phonopy, phonon dispersion from given force constants (14 atoms): 2 s on 4 vCPUs (AMD EPYC).", "Together these used 10 vCPU-hours."]}}